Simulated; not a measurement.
{"formula": "Bi2Si3O9", "space_group": "P6_3/m", "property": "point defect", "of": {"defect": "interstitial Si"}, "method": {"name": "r²SCAN supercell at one k-point, searched from several starting structures in PBEsol, corrected for its size, and set against HSE06's band edges", "program": "VASP 6.6.1, with our DFT code for the band edges and the permittivity, and pydefect 0.10.1 for the correction", "known_error": "This sort of defect wasn't checked systematically, but donors' levels deeper than 0.1 eV were 0.4 eV from measured ones on average, and anion vacancies' 0.6 eV; formation energies were 0.5 eV off for Schottky and Frenkel pairs, nearly all in halides, and a like calculation of neutral oxygen vacancies was 0.8 eV off."}, "notes": ["Charges from +4 to −4 were calculated, in a supercell of 84 atoms whose images lie 9.5 Å apart. There, at one mean-value k-point, away from Γ, VASP relaxed 33 defect structures with PBEsol, and then, with r²SCAN, the best at each charge that the defect held. A relaxation stops, often at its first step in the second functional, once it is predicted to gain under 4 meV more in the first or 8 meV in the second, and that gain is counted. One that runs out of steps may have up to 50 meV left. The size correction (after Kumagai and Oba) uses a static permittivity of 7.3 to 11.1 by axis.", "The remaining notes are on the crystal's structure and ground state.", "With spin–orbit coupling a gap in r²SCAN is usually too narrow, so it needn't be nearer the real one than the gap without."], "caution": "Some of these results are doubtful; see the notes after them.", "structure": {"cell": {"a": 6.844, "c": 9.51}, "sites": [["Bi", "4f", "1/3", "2/3", 0.0252], ["Si", "6h", 0.2793, 0.0653, 0.25], ["O", "6h", 0.0565, 0.8102, 0.25], ["O", "12i", 0.0787, 0.6632, 0.6086]], "relaxed_in": "r²SCAN", "starting_structure": "a calculated one from the Materials Project"}, "values": {"host_band_gap_eV": 5.09, "stable_charges": null, "transition_levels": [{"charges": "+4/+2", "above_valence_band_eV": 2.68, "below_conduction_band_eV": 2.4}, {"charges": "+2/+1", "above_valence_band_eV": 3.3, "below_conduction_band_eV": 1.79}, {"charges": "+1/0", "above_valence_band_eV": null, "below_conduction_band_eV": null}, {"charges": "0/-1", "above_valence_band_eV": null, "below_conduction_band_eV": null}, {"charges": "-1/-2", "above_valence_band_eV": 4.76, "below_conduction_band_eV": 0.32}, {"charges": "-2/-3", "above_valence_band_eV": 4.83, "below_conduction_band_eV": 0.25}], "formation_energy_with_fermi_level_at_valence_band_top_eV": {"+4": -4.48, "+3": -1.75, "+2": 0.89, "+1": 4.19, "0": null, "-1": 12.59, "-2": 17.36, "-3": 22.19}, "formation_energy_with_fermi_level_in_mid_gap_eV": 5.69, "growth_for_these_energies": {"favours_the_defect": "most", "chemical_potentials_from_elements_at_0_K_eV": {"Si": -4.33}, "in_equilibrium_with": ["elemental Bi", "solid SiO₂ from the Materials Project", "solid Bi₄Si₃O₁₂ from the Materials Project"]}, "opposite_growth": {"chemical_potentials_from_elements_at_0_K_eV": {"Si": -6.86}, "in_equilibrium_with": ["O₂ gas at 1000 K and 1 bar", "solid SiO₂ from the Materials Project"], "adds_to_formation_energy_eV": 2.54}, "unpaired_electrons": {"+4": 0, "+2": 0, "+1": 1, "0": 0, "-1": null, "-2": 2, "-3": 1}, "capture_of_a_carrier": {"charge_before": 2, "captures": "hole", "zero_phonon_line_eV": 2.63, "relaxation_energy_eV": 1.9, "mean_phonon_energy_meV": null, "huang_rhys_factor": null, "classical_barrier_to_nonradiative_capture_eV": null, "emission_peak_if_radiative_eV": null, "emission_width_at_300_K_eV": null}}, "ground_state": {"method": "r²SCAN", "program": "our DFT code", "energy_above_hull_meV_per_atom": 3, "magnetic_order": "none"}, "notes_on_the_results": {"notes": ["Aligned by the mean electrostatic potential, HSE06's valence-band top lies 0.60 eV below r²SCAN's, and its conduction-band bottom 0.23 eV above r²SCAN's, whose gap is 4.26 eV with the supercell's settings. These values leave out spin–orbit coupling, which narrows the ground state's gap by 0.31 eV. Unless it is said below, a deep level stays put while those edges move, so its depth changes by that edge's shift.", "The level (+4/+2) takes more than one electron at once, but there the charge +3 lies 0.05 eV higher, so near that a negative U isn't shown.", "At a charge of +2, it has 3 O at 1.79 Å, and 3 O atoms have moved 0.8 to 1.0 Å off their sites. At a charge of +1, with one unpaired electron and 76% of the atoms' spin on one Bi, it has 3 O at 1.74 to 1.80 Å, and 2 O atoms have moved 1.1 Å off their sites. At a charge of +4, it has 4 O at 1.61 to 1.66 Å, and 2 O atoms have moved 1.1 to 1.3 Å off their sites. At a charge of −1, with one unpaired electron and 71% of the atoms' spin on three Bi, it has 3 O at 1.75 Å, and 3 O atoms have moved 0.9 to 1.1 Å off their sites. At a charge of −2, with two unpaired electrons and 61% of the atoms' spin on two Bi, it has 3 O at 1.75 Å, and 2 O atoms have moved 1.1 to 1.3 Å off their sites.", "At a charge of 0 it or the atoms near it can rearrange, but the best such structure that was found misses being stable by 0.40 eV where it comes nearest: it has 2 O at 1.75 to 1.83 Å, and one Bi atom has moved 0.8 Å away from it.", "These energies put the crystal 3 meV per atom above its competing phases of other formulas, which is within the functional's error, so it is taken as level with them, which narrows the chemical potentials' range or fixes them. From its element at 0 K, whatever else that would form, it costs 4.33 eV less.", "At a charge of +2 the defect can capture a hole from the valence-band top, which frees 2.63 eV. The atoms then rearrange, by 37.0 amu^½ Å in mass-weighted distance, and give 1.90 eV to phonons, so the emission peaks at 0.74 eV. Of that relaxation, 0.47 eV is the correction for the cell's size, mostly for the ions' polarisation beyond it. The motion and its forces are only those within the cell. An atom moves by 1.5 Å or more, so that distance is too long if a like site lies nearer. By the forces that set off that motion, the phonons' mean energy is 61 meV, and so the Huang–Rhys factor is 31. That makes the band 0.80 eV wide at half its height in the cold, and 0.88 eV at 300 K. The two states' parabolas cross 0.07 eV up, which is the classical barrier to capture without light. Any error in HSE06's gap passes into these energies. This capture is at the level (+3/+2), 2.63 eV above the valence-band top and 2.45 eV below the conduction-band bottom. That isn't among the levels above, since the state at a charge of +3 misses being stable by 0.05 eV where it comes nearest. In that state, with one unpaired electron and 66% of the atoms' spin on one Bi, it has 4 O at 1.61 to 1.65 Å, and 2 O atoms have moved 1.2 to 1.3 Å off their sites. One pair of parabolas doesn't describe so long a move, so the phonons' energy, the Huang–Rhys factor and the barrier can't be trusted. By these energies so much of what the capture frees goes to phonons that it would hardly give light, so its peak and width are only for information. The hole is taken from its band's edge, though by this method it first traps itself in this crystal, by 0.31 eV, which would lower the zero-phonon line by as much. In our tests in GaN, this method's emission peaks were 0.15 to 0.9 eV too low.", "The spin isn't settled, since with three unpaired electrons the charge of −1 lies only about 0.02 eV higher than with one. That near the conduction-band bottom, and at so high a charge, (−2/−3) may not lie in the gap at all, given the error of the correction for the cell's size.", "The closed shell at a charge of 0 came out unstable beside a stable open one, from whose structure it wasn't started. So a lower form or spin of it may have been missed, and its energy and levels aren't settled.", "These numbers aren't settled, and are only for information. The charges that came out stable are +4, +2, +1, −1, −2 and −3. With the Fermi level at the valence-band top, the formation energy came out at 8.79 eV at a charge of 0. Counted from the valence-band top, the runs put the level (+1/−1) at 4.20 eV.", "With the Fermi level at the valence-band top, the formation energy is 28.55 eV at a charge of −4. By these runs that charge is never stable, and in a larger cell the defect may not keep it.", "O₂ is taken as no richer than at 1000 K and 1 bar, and all else is at 0 K. With the Fermi level less than 1.12 eV above the valence-band top its energy is below zero, so it would form until it had pushed the Fermi level back.", "The size correction reaches 3.0 eV, so the energy at a charge of +4 and +3 is less sure. By this method, the last electron at a charge of −2 and −3 is bound hardly more deeply, if at all, than one that traps itself in the perfect crystal, which gains 0.46 eV with its self-interaction avoided. So it may belong or pass to the host, and those charges may not be stable. The charge −2 is stable by only 0.03 eV, which is within this method's error, so it may not be stable at all. Its structure at a charge of −3 isn't described here, and may differ by bonds that are broken or made. Each charge's spin was chosen at a k-point that splits degenerate levels, and in PBEsol unless another came close there, so a higher one may be the true one. Only its likeliest places were calculated, so a lower one may have been missed. Only the nearest neighbours are listed, so longer bonds may be left out. In such a compound of Bi, HSE06's gap may be too wide as well as too narrow, and the levels' depths err with it. The edges' error also passes into the formation energies of charged states, and of those with a shallow or localised carrier.", "The remaining notes are on the crystal's structure and ground state.", "Without spin–orbit coupling, a wide gap in r²SCAN of an oxide of Bi is typically within about 10% of the measured edge of absorption."]}, "run_times": {"this_property": ["Our DFT code, r²SCAN single point (28 atoms, 48 k-points): 11 s on 4 vCPUs (AMD EPYC).", "Our DFT code, r²SCAN single point (28 atoms, 144 k-points): 8 s on 16 vCPUs (AMD EPYC).", "Our DFT code, HSE06 single point (28 atoms, 18 k-points): 41 s on 16 vCPUs (AMD EPYC).", "Our DFT code, r²SCAN single point with band energies (28 atoms, 75 k-points, bands at 4 k-points): 20 s on 4 vCPUs (AMD EPYC).", "Our DFT code, r²SCAN DFPT Γ-point phonons, permittivity and Born charges with their ground state (28 atoms, 48 k-points, further k-points of its own for the field's response): 85 s on 16 vCPUs (Intel Xeon).", "pydefect, finite-size charge corrections, 40 runs: 2 to 3 s each on 4 vCPUs, summing to 89 s.", "Its runs, timed or not, include those on the perfect crystal, and any on an element, but not those behind its hull of competing phases."]}}